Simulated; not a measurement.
{"formula": "Ti2SnO6", "space_group": "P-31m", "property": "Mössbauer parameters", "of": {"nucleus": "119Sn"}, "method": {"name": "r²SCAN", "program": "dft", "known_error": "In our tests its isomer shifts missed 27 measured ones by 0.12 mm/s on average, and its splittings were typically a quarter off, and too large for tin(II)."}, "notes": ["The parameters are for atoms at rest. Velocities are for the γ ray of 23.87 keV. The splitting has the sign of eQVzz, for the excited level's tabulated quadrupole moment Q of −132 mb (Stone, IAEA, INDC(NDS)-0833, 2021).", "The isomer shift is against CaSnO₃ or SnO₂, from the density at the nucleus by a straight line that is fitted to the measured shifts of 27 sites. How well it ranks similar crystals hasn't been tested.", "Spin–orbit coupling is left out, which can move the gradients at and beside Sn. In our tests it moved some heavy elements' by next to nothing, and Bi's in Bi₂Se₃ by over half.", "The remaining notes are on the crystal's structure and ground state.", "The gap in r²SCAN is typically 20 to 30% too narrow, by our tests."], "structure": {"cell": {"a": 5.012, "c": 4.449}, "sites": [["Ti", "2c", "1/3", "2/3", 0], ["Sn", "1b", 0, 0, 0.5], ["O", "6k", 0.3435, 0, 0.2356]], "relaxed_in": "r²SCAN", "starting_structure": "a calculated one from the Alexandria database"}, "values": {"sites": {"Sn": {"isomer_shift_mm_per_s": 0.04, "quadrupole_splitting_mm_per_s": 0.06, "Vzz_1e21_V_per_m2": -0.77, "asymmetry": 0, "Vzz_axis": "along c"}}}, "ground_state": {"method": "r²SCAN", "program": "dft", "energy_above_hull_meV_per_atom": 45, "magnetic_order": "none"}, "notes_on_the_results": {"notes": ["By Löwdin's projections, Sn's valence shell holds 0.81 s and 1.42 p electrons, of which the p orbital along the axis of Vzz holds 0.47 electrons, and the two across it 0.47 each on average. These counts move charge from anions to cations, so they compare only between sites with like neighbours, and to about 0.03 electron. In our tests an imbalance of under 0.2 electron followed the gradient poorly. In a few test crystals an s electron was worth about +3.6 mm/s of shift, and a p electron −0.4."]}, "run_times": {"this_property": ["r²SCAN single point with electric field gradients (9 atoms, 576 k-points): 9 s on 4 vCPUs (AMD EPYC).", "r²SCAN single point (9 atoms, 576 k-points): 6 s on 4 vCPUs (AMD EPYC).", "Together these used 60 vCPU-seconds."]}}